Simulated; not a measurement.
{"series": "A molecule breaks one of a surface atom's bonds (the etchant: HF; the proton's relay: none; the surface: amorphous Si₂N₂O with 1.7 NH₂, 3.4 OH and 3.4 NH per nm²; the site: 1; the atom's end groups: F₂; the atom's bonds to the solid: 2; the earlier steps: 1 × HF; the kind of bond: one to the solid)", "what_changes": "the bond", "about": "These values are gathered from the members' own records, and the series may have further members that aren't given here. A pair of members is compared in the methods that have both. The methods disagree on it if two put it in opposite orders, each by more than any stated margin, and it's otherwise too close to tell if one is within that margin. Signs are counted likewise. A percentage is null where the mean size is within the margin. Agreement between methods doesn't show that they're right.", "quantities": [{"quantity": "the barrier from the lowest earlier minimum on the surface to the saddle, in eV", "methods_and_checks": ["Plane-wave PAW DFT on slabs in VASP 6.6.1, with no zero-point terms. A learned potential proposed the structures, r²SCAN+rVV10 converged them, and any other method is a single point on those. Where 17 saddles from the same search were set against experiments, mostly for small molecules on silicon and metals, r²SCAN+rVV10's energy from the gas was off by 0.38 eV on average (70% of their mean size), and too low in 16. Against seven measured activation energies of eliminations from silanes, halodisilanes and germanes in the gas, r²SCAN+rVV10 with zero-point terms was off by 0.18 eV on average (8%), and missed our mark on the changes between like reactions (0.28 eV off, or about 100% of their mean size). On those molecules ωB97M-V (7%) and CCSD(T) (5%) met our marks. The highest step of one atom's removal didn't predict the measured activation energies of eight whole etches of Si and SiO₂, and missed our mark. Three of those, all by halogens or their atoms, had a stage for which no path to a stable product was found, and the other five were off by 0.8 eV on average (about 80%). These checks, and any counts of repeated searches, are from calculations in our DFT code, another code. The quickest 26 of 28 steps that were searched afresh in both codes had the same sort of outcome, though in one a search found only a part of the path. Their r²SCAN+rVV10 barriers and other energies differed by a mean 0.018 eV (under 2%), and by at most 0.05 eV but for two reaction energies (0.13 and 0.28 eV), whose searches probably found different products. The other 2 weren't compared. RPBE has no dispersion term, so can put a state that dispersion binds, as it does a large adsorbed molecule, far too high. The methods' agreement is therefore also counted without it."], "members": [{"member": "to *NH (a back bond)", "note": "Its own record lists a doubt. The bond may stay as a dative one, so this is an addition across it.", "r²SCAN+rVV10": 1.43, "HSE06-D3(BJ)": 1.49, "rev-vdW-DF2": 1.35, "RPBE": 1.52}, {"member": "to *O (a back bond)", "note": "Its own record lists a doubt.", "r²SCAN+rVV10": 1.93, "HSE06-D3(BJ)": 2.0, "rev-vdW-DF2": 1.83, "RPBE": 2.09}], "agreement": {"margin": 0.03, "all methods but RPBE": {"on_each_member's_sign": {"agree": 2, "disagree": 0}, "on_each_pair's_order": {"agree": 1, "disagree": 0}}, "all methods": {"on_each_member's_sign": {"agree": 2, "disagree": 0}, "on_each_pair's_order": {"agree": 1, "disagree": 0}}, "HSE06-D3(BJ) against r²SCAN+rVV10": {"on_each_member's_sign": {"agree": 2, "disagree": 0}, "on_each_pair's_order": {"agree": 1, "disagree": 0}, "mean_difference": 0.065, "mean_absolute_difference_as_percent_of_the_mean_size": 3.9, "mean_absolute_difference_in_changes_between_members_as_percent_of_their_mean_size": 2.0}, "rev-vdW-DF2 against r²SCAN+rVV10": {"on_each_member's_sign": {"agree": 2, "disagree": 0}, "on_each_pair's_order": {"agree": 1, "disagree": 0}, "mean_difference": -0.09, "mean_absolute_difference_as_percent_of_the_mean_size": 5.4, "mean_absolute_difference_in_changes_between_members_as_percent_of_their_mean_size": 4.0}, "RPBE against r²SCAN+rVV10": {"on_each_member's_sign": {"agree": 2, "disagree": 0}, "on_each_pair's_order": {"agree": 1, "disagree": 0}, "mean_difference": 0.125, "mean_absolute_difference_as_percent_of_the_mean_size": 7.4, "mean_absolute_difference_in_changes_between_members_as_percent_of_their_mean_size": 14.0}}}, {"quantity": "the largest rise on the whole way from the reactants to the products, any desorption included, in eV", "methods_and_checks": ["Plane-wave PAW DFT on slabs in VASP 6.6.1, with no zero-point terms. A learned potential proposed the structures, r²SCAN+rVV10 converged them, and any other method is a single point on those. Where 17 saddles from the same search were set against experiments, mostly for small molecules on silicon and metals, r²SCAN+rVV10's energy from the gas was off by 0.38 eV on average (70% of their mean size), and too low in 16. Against seven measured activation energies of eliminations from silanes, halodisilanes and germanes in the gas, r²SCAN+rVV10 with zero-point terms was off by 0.18 eV on average (8%), and missed our mark on the changes between like reactions (0.28 eV off, or about 100% of their mean size). On those molecules ωB97M-V (7%) and CCSD(T) (5%) met our marks. The highest step of one atom's removal didn't predict the measured activation energies of eight whole etches of Si and SiO₂, and missed our mark. Three of those, all by halogens or their atoms, had a stage for which no path to a stable product was found, and the other five were off by 0.8 eV on average (about 80%). These checks, and any counts of repeated searches, are from calculations in our DFT code, another code. The quickest 26 of 28 steps that were searched afresh in both codes had the same sort of outcome, though in one a search found only a part of the path. Their r²SCAN+rVV10 barriers and other energies differed by a mean 0.018 eV (under 2%), and by at most 0.05 eV but for two reaction energies (0.13 and 0.28 eV), whose searches probably found different products. The other 2 weren't compared. RPBE has no dispersion term, so can put a state that dispersion binds, as it does a large adsorbed molecule, far too high. The methods' agreement is therefore also counted without it."], "members": [{"member": "to *NH (a back bond)", "note": "Its own record lists a doubt. The bond may stay as a dative one, so this is an addition across it.", "r²SCAN+rVV10": 1.43, "HSE06-D3(BJ)": 1.49, "rev-vdW-DF2": 1.35, "RPBE": 1.52}, {"member": "to *O (a back bond)", "note": "Its own record lists a doubt.", "r²SCAN+rVV10": 1.93, "HSE06-D3(BJ)": 2.0, "rev-vdW-DF2": 1.83, "RPBE": 2.09}], "agreement": {"margin": 0.03, "all methods but RPBE": {"on_each_member's_sign": {"agree": 2, "disagree": 0}, "on_each_pair's_order": {"agree": 1, "disagree": 0}}, "all methods": {"on_each_member's_sign": {"agree": 2, "disagree": 0}, "on_each_pair's_order": {"agree": 1, "disagree": 0}}, "HSE06-D3(BJ) against r²SCAN+rVV10": {"on_each_member's_sign": {"agree": 2, "disagree": 0}, "on_each_pair's_order": {"agree": 1, "disagree": 0}, "mean_difference": 0.065, "mean_absolute_difference_as_percent_of_the_mean_size": 3.9, "mean_absolute_difference_in_changes_between_members_as_percent_of_their_mean_size": 2.0}, "rev-vdW-DF2 against r²SCAN+rVV10": {"on_each_member's_sign": {"agree": 2, "disagree": 0}, "on_each_pair's_order": {"agree": 1, "disagree": 0}, "mean_difference": -0.09, "mean_absolute_difference_as_percent_of_the_mean_size": 5.4, "mean_absolute_difference_in_changes_between_members_as_percent_of_their_mean_size": 4.0}, "RPBE against r²SCAN+rVV10": {"on_each_member's_sign": {"agree": 2, "disagree": 0}, "on_each_pair's_order": {"agree": 1, "disagree": 0}, "mean_difference": 0.125, "mean_absolute_difference_as_percent_of_the_mean_size": 7.4, "mean_absolute_difference_in_changes_between_members_as_percent_of_their_mean_size": 14.0}}}, {"quantity": "the saddle's energy from the gas, in eV", "methods_and_checks": ["Plane-wave PAW DFT on slabs in VASP 6.6.1, with no zero-point terms. A learned potential proposed the structures, r²SCAN+rVV10 converged them, and any other method is a single point on those. Where 17 saddles from the same search were set against experiments, mostly for small molecules on silicon and metals, r²SCAN+rVV10's energy from the gas was off by 0.38 eV on average (70% of their mean size), and too low in 16. Against seven measured activation energies of eliminations from silanes, halodisilanes and germanes in the gas, r²SCAN+rVV10 with zero-point terms was off by 0.18 eV on average (8%), and missed our mark on the changes between like reactions (0.28 eV off, or about 100% of their mean size). On those molecules ωB97M-V (7%) and CCSD(T) (5%) met our marks. The highest step of one atom's removal didn't predict the measured activation energies of eight whole etches of Si and SiO₂, and missed our mark. Three of those, all by halogens or their atoms, had a stage for which no path to a stable product was found, and the other five were off by 0.8 eV on average (about 80%). These checks, and any counts of repeated searches, are from calculations in our DFT code, another code. The quickest 26 of 28 steps that were searched afresh in both codes had the same sort of outcome, though in one a search found only a part of the path. Their r²SCAN+rVV10 barriers and other energies differed by a mean 0.018 eV (under 2%), and by at most 0.05 eV but for two reaction energies (0.13 and 0.28 eV), whose searches probably found different products. The other 2 weren't compared. RPBE has no dispersion term, so can put a state that dispersion binds, as it does a large adsorbed molecule, far too high. The methods' agreement is therefore also counted without it."], "members": [{"member": "to *NH (a back bond)", "note": "Its own record lists a doubt. The bond may stay as a dative one, so this is an addition across it.", "r²SCAN+rVV10": 0.4, "HSE06-D3(BJ)": 0.52, "rev-vdW-DF2": 0.36, "RPBE": 0.85}, {"member": "to *O (a back bond)", "note": "Its own record lists a doubt.", "r²SCAN+rVV10": 0.9, "HSE06-D3(BJ)": 1.04, "rev-vdW-DF2": 0.84, "RPBE": 1.41}], "agreement": {"margin": 0.03, "all methods but RPBE": {"on_each_member's_sign": {"agree": 2, "disagree": 0}, "on_each_pair's_order": {"agree": 1, "disagree": 0}}, "all methods": {"on_each_member's_sign": {"agree": 2, "disagree": 0}, "on_each_pair's_order": {"agree": 1, "disagree": 0}}, "HSE06-D3(BJ) against r²SCAN+rVV10": {"on_each_member's_sign": {"agree": 2, "disagree": 0}, "on_each_pair's_order": {"agree": 1, "disagree": 0}, "mean_difference": 0.13, "mean_absolute_difference_as_percent_of_the_mean_size": 20.0, "mean_absolute_difference_in_changes_between_members_as_percent_of_their_mean_size": 4.0}, "rev-vdW-DF2 against r²SCAN+rVV10": {"on_each_member's_sign": {"agree": 2, "disagree": 0}, "on_each_pair's_order": {"agree": 1, "disagree": 0}, "mean_difference": -0.05, "mean_absolute_difference_as_percent_of_the_mean_size": 7.7, "mean_absolute_difference_in_changes_between_members_as_percent_of_their_mean_size": 4.0}, "RPBE against r²SCAN+rVV10": {"on_each_member's_sign": {"agree": 2, "disagree": 0}, "on_each_pair's_order": {"agree": 1, "disagree": 0}, "mean_difference": 0.48, "mean_absolute_difference_as_percent_of_the_mean_size": 73.8, "mean_absolute_difference_in_changes_between_members_as_percent_of_their_mean_size": 12.0}}}, {"quantity": "the adsorption energy, in eV", "methods_and_checks": ["Plane-wave PAW DFT on slabs in VASP 6.6.1, with no zero-point terms. A learned potential proposed the structures, r²SCAN+rVV10 converged them, and any other method is a single point on those. Where 17 saddles from the same search were set against experiments, mostly for small molecules on silicon and metals, r²SCAN+rVV10's energy from the gas was off by 0.38 eV on average (70% of their mean size), and too low in 16. Against seven measured activation energies of eliminations from silanes, halodisilanes and germanes in the gas, r²SCAN+rVV10 with zero-point terms was off by 0.18 eV on average (8%), and missed our mark on the changes between like reactions (0.28 eV off, or about 100% of their mean size). On those molecules ωB97M-V (7%) and CCSD(T) (5%) met our marks. The highest step of one atom's removal didn't predict the measured activation energies of eight whole etches of Si and SiO₂, and missed our mark. Three of those, all by halogens or their atoms, had a stage for which no path to a stable product was found, and the other five were off by 0.8 eV on average (about 80%). These checks, and any counts of repeated searches, are from calculations in our DFT code, another code. The quickest 26 of 28 steps that were searched afresh in both codes had the same sort of outcome, though in one a search found only a part of the path. Their r²SCAN+rVV10 barriers and other energies differed by a mean 0.018 eV (under 2%), and by at most 0.05 eV but for two reaction energies (0.13 and 0.28 eV), whose searches probably found different products. The other 2 weren't compared. RPBE has no dispersion term, so can put a state that dispersion binds, as it does a large adsorbed molecule, far too high. The methods' agreement is therefore also counted without it."], "members": [{"member": "to *NH (a back bond)", "note": "Its own record lists a doubt. The bond may stay as a dative one, so this is an addition across it.", "r²SCAN+rVV10": -1.03, "HSE06-D3(BJ)": -0.96, "rev-vdW-DF2": -0.99, "RPBE": -0.67}, {"member": "to *O (a back bond)", "note": "Its own record lists a doubt.", "r²SCAN+rVV10": -1.03, "HSE06-D3(BJ)": -0.96, "rev-vdW-DF2": -0.99, "RPBE": -0.67}], "agreement": {"margin": 0.03, "all methods but RPBE": {"on_each_member's_sign": {"agree": 2, "disagree": 0}, "on_each_pair's_order": {"agree": 0, "disagree": 0, "too_close_to_tell": 1}}, "all methods": {"on_each_member's_sign": {"agree": 2, "disagree": 0}, "on_each_pair's_order": {"agree": 0, "disagree": 0, "too_close_to_tell": 1}}, "HSE06-D3(BJ) against r²SCAN+rVV10": {"on_each_member's_sign": {"agree": 2, "disagree": 0}, "on_each_pair's_order": {"agree": 0, "disagree": 0, "too_close_to_tell": 1}, "mean_difference": 0.07, "mean_absolute_difference_as_percent_of_the_mean_size": 6.8, "mean_absolute_difference_in_changes_between_members_as_percent_of_their_mean_size": null}, "rev-vdW-DF2 against r²SCAN+rVV10": {"on_each_member's_sign": {"agree": 2, "disagree": 0}, "on_each_pair's_order": {"agree": 0, "disagree": 0, "too_close_to_tell": 1}, "mean_difference": 0.04, "mean_absolute_difference_as_percent_of_the_mean_size": 3.9, "mean_absolute_difference_in_changes_between_members_as_percent_of_their_mean_size": null}, "RPBE against r²SCAN+rVV10": {"on_each_member's_sign": {"agree": 2, "disagree": 0}, "on_each_pair's_order": {"agree": 0, "disagree": 0, "too_close_to_tell": 1}, "mean_difference": 0.36, "mean_absolute_difference_as_percent_of_the_mean_size": 35.0, "mean_absolute_difference_in_changes_between_members_as_percent_of_their_mean_size": null}}}, {"quantity": "the reaction energy, in eV", "methods_and_checks": ["Plane-wave PAW DFT on slabs in VASP 6.6.1, with no zero-point terms. A learned potential proposed the structures, r²SCAN+rVV10 converged them, and any other method is a single point on those. Where 17 saddles from the same search were set against experiments, mostly for small molecules on silicon and metals, r²SCAN+rVV10's energy from the gas was off by 0.38 eV on average (70% of their mean size), and too low in 16. Against seven measured activation energies of eliminations from silanes, halodisilanes and germanes in the gas, r²SCAN+rVV10 with zero-point terms was off by 0.18 eV on average (8%), and missed our mark on the changes between like reactions (0.28 eV off, or about 100% of their mean size). On those molecules ωB97M-V (7%) and CCSD(T) (5%) met our marks. The highest step of one atom's removal didn't predict the measured activation energies of eight whole etches of Si and SiO₂, and missed our mark. Three of those, all by halogens or their atoms, had a stage for which no path to a stable product was found, and the other five were off by 0.8 eV on average (about 80%). These checks, and any counts of repeated searches, are from calculations in our DFT code, another code. The quickest 26 of 28 steps that were searched afresh in both codes had the same sort of outcome, though in one a search found only a part of the path. Their r²SCAN+rVV10 barriers and other energies differed by a mean 0.018 eV (under 2%), and by at most 0.05 eV but for two reaction energies (0.13 and 0.28 eV), whose searches probably found different products. The other 2 weren't compared. RPBE has no dispersion term, so can put a state that dispersion binds, as it does a large adsorbed molecule, far too high. The methods' agreement is therefore also counted without it."], "members": [{"member": "to *NH (a back bond)", "note": "Its own record lists a doubt. The bond may stay as a dative one, so this is an addition across it. It's to the lowest product found. The path's own is -0.49 eV in r²SCAN+rVV10.", "r²SCAN+rVV10": -0.54, "HSE06-D3(BJ)": -0.41, "rev-vdW-DF2": -0.48, "RPBE": 0.03}, {"member": "to *O (a back bond)", "note": "Its own record lists a doubt. It's to the lowest product found. The path's own is -0.23 eV in r²SCAN+rVV10.", "r²SCAN+rVV10": -0.74, "HSE06-D3(BJ)": -0.67, "rev-vdW-DF2": -0.74, "RPBE": -0.83}], "agreement": {"margin": 0.03, "all methods but RPBE": {"on_each_member's_sign": {"agree": 2, "disagree": 0}, "on_each_pair's_order": {"agree": 1, "disagree": 0}}, "all methods": {"on_each_member's_sign": {"agree": 1, "disagree": 0, "too_close_to_tell": 1}, "on_each_pair's_order": {"agree": 1, "disagree": 0}}, "HSE06-D3(BJ) against r²SCAN+rVV10": {"on_each_member's_sign": {"agree": 2, "disagree": 0}, "on_each_pair's_order": {"agree": 1, "disagree": 0}, "mean_difference": 0.1, "mean_absolute_difference_as_percent_of_the_mean_size": 15.6, "mean_absolute_difference_in_changes_between_members_as_percent_of_their_mean_size": 30.0}, "rev-vdW-DF2 against r²SCAN+rVV10": {"on_each_member's_sign": {"agree": 2, "disagree": 0}, "on_each_pair's_order": {"agree": 1, "disagree": 0}, "mean_difference": 0.03, "mean_absolute_difference_as_percent_of_the_mean_size": 4.7, "mean_absolute_difference_in_changes_between_members_as_percent_of_their_mean_size": 30.0}, "RPBE against r²SCAN+rVV10": {"on_each_member's_sign": {"agree": 1, "disagree": 0, "too_close_to_tell": 1}, "on_each_pair's_order": {"agree": 1, "disagree": 0}, "mean_difference": 0.24, "mean_absolute_difference_as_percent_of_the_mean_size": 51.6, "mean_absolute_difference_in_changes_between_members_as_percent_of_their_mean_size": 330.0}}}]}